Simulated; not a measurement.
{"film": "amorphous In–Ga–Zn oxide (In:Ga:Zn = 2:1:1)", "defect": "one H in an oxygen vacancy", "method": "Plane-wave PAW DFT in VASP 6.6.1, with the potentials In_d, Ga_d_GW, Zn, O and H, at 450 eV, in a periodic amorphous cell of about 72 metal atoms, made self-consistent at the one k-point (¼, ¼, ¼). Each run begins with a rough one in PBEsol, which in a charged cell gives a BRMIX warning, as it starts from neutral atoms. Every run is a single point at a structure that r²SCAN relaxed in our DFT code, in a cell that a learned potential had quenched. A defect's structure is a minimum from a search about one site. It needn't be the lowest there, nor its charge the stable one. The cell has one defect for about 100 O, and a uniform background cancels any charge. Its O are matched to the perfect film's by the least movement, which also names any vacant site, and a distance from the defect is from the nearest of that site and its H. r²SCAN and LAK are meta-GGAs, and HSE06 is a screened hybrid. A quadrupole coupling, as NMR sees it, is C_Q = eQV_zz/h, where V_zz is the largest principal value in size of the electric field gradient at the nucleus, with the atoms at rest and no spin. η is that tensor's asymmetry, from 0 to 1, and near 1 the sign of C_Q means little. Q is 2.85783 for ²H, −25.58 for ¹⁷O, 772 for ¹¹⁵In, 107 for ⁷¹Ga and 122 for ⁶⁷Zn, in mb (Pyykkö, Mol. Phys. 116, 1328, 2018), the last good to 8%. The cores are frozen, so their polarisation is left out. The atoms described are any H, any hydroxyl's O, the nearest metal to any H on metal and, where electrons are trapped, the nearby metal or pair of metals whose spheres gain most s electrons in r²SCAN. Beside an H, those must also match the metals that hold the electrons in our DFT code. If that leaves no O or no metal, the most changed one is added, which is that within 4 Å whose 1s level the defect moves most, up or down. In, Ga and Zn count as bonded to O within 2.65, 2.35 and 2.5 Å, and to H within 2.45, 2.2 and 2.25, and H to O within 1.3.", "film's_making": "The film is modelled by 8 cubic, periodic and stoichiometric cells of 171 atoms, with no surface and no hydrogen of their own. A learned potential cooled each from a melt, at 10 K/ps from 1,900 to 700 K, at no pressure. r²SCAN relaxed the cells to zero pressure, though a cube keeps a shear stress of about 1 GPa, and aged them: it put a vacancy (neutral, and +2) or a proton at each O, or a hydride beside each metal atom, relaxed, undid that and relaxed again, and kept any form that was over 0.04 eV lower with no O–O or metal–metal bond. A wider search can still find lower ones. A sputtered or ALD film isn't made so, and its structure may differ.", "known_errors": "Against PySCF's r²SCAN with all electrons in 11 small molecules, the gradients at In, Ga and Zn were on average 10 to 12% too small with the usual potentials, and 2 to 4% with semicore ones, which free the next s and p shells. With either they were about 4% too small at O, and 3% too large at H. In four cells of amorphous InGaZnO₄, semicore potentials raised In's by 10%, Ga's by 9% and Zn's by 4%. No value here is corrected for that. In five defects' cells with the usual potentials, a cutoff of 600 eV or four k-points moved an element's in r²SCAN by under 1% on average. No larger cell was tried, and no second code has repeated a film.", "lab_check": "Against seven measured couplings of Zn, Ga and O in crystalline oxides and hydroxides, r²SCAN's median miss was 20%, which misses our bar of 15%, LAK's 20% and HSE06's 18%. r²SCAN's were 20 to 26% too small at three Ga, 43% at the one Zn, and up to 17% too large at three O. With semicore potentials, which we tried afterwards, its median miss was 18%. We found none at In or H, or in a film.", "series": "Quadrupole couplings: single H atoms in oxygen vacancies in amorphous In–Ga–Zn oxide (In:Ga:Zn = 2:1:1)", "cell": {"name": "cell 3, site 146", "atoms_with_no_defect": "In36 Ga18 Zn18 O99", "side_Å": 13.0, "film's_density_g/cm³": 6.1}, "charge": "−1", "hydrogen_is": "H on metal", "metals_about_the_vacant_site_in_the_perfect_film": "InGaZn", "atoms_within_4_Å_of_the_defect_or_described_below,_by_their_numbers_in_this_cell,_xyz_in_Å": "the vacant site: -0.06 -0.21 -0.49; H 170: 0.00 0.00 0.00; Zn 64: 1.60 -0.50 0.30; Ga 46: -1.21 -0.21 1.57; In 4: -0.56 1.88 -0.86; O 102: -1.19 -2.57 -0.71; O 112: -0.15 2.36 1.29; O 128: 1.29 -2.16 1.42; O 141: 0.05 0.06 2.92; O 90: 2.55 -1.50 -1.14; O 136: -0.55 1.40 -2.99; Ga 44: -1.00 -2.26 -2.50; O 135: 3.05 0.77 0.24; O 159: -1.66 -2.03 1.86; O 161: -2.59 1.74 -0.98; O 147: 1.35 2.75 -1.15; O 83: 0.30 -1.44 -3.54; Ga 45: -3.19 0.84 0.50; Zn 56: -0.33 -3.37 0.93; Zn 70: 2.08 -3.12 -0.21; O 84: 2.55 0.87 -2.95; O 76: -2.47 -1.31 -3.13; In 19: 1.30 1.79 3.11; In 18: -3.16 -2.38 0.11; In 9: 2.42 -1.30 -3.25; O 82: -3.93 -0.60 -0.51; Ga 42: 1.11 1.67 -3.71", "about_this_form": ["A wider search in r²SCAN has since found a lower form at this site and charge.", "Its H is bonded as at charge +1, and metals nearby trap the two further electrons. Except in Ga-rich films with no In, such forms nearly always lie over their site's form at +1 in HSE06, even with the Fermi level at the conduction edge.", "The film doesn't go back once this defect is undone, so its changes include a lasting rearrangement."], "nuclei": [{"nucleus": "²H of atom 170", "is": "an H on metal", "neighbours_(and_how_many_O_each_metal_has)": "Zn at 1.70 Å (3 O), Ga at 1.99 Å (2 O), In at 2.14 Å (5 O); nearest O at 2.69 and 2.88 Å", "C_Q_MHz": {"r²SCAN": 0.037, "LAK": 0.038, "HSE06": 0.039}, "η": {"r²SCAN": 0.79, "LAK": 0.8, "HSE06": 0.83}}, {"nucleus": "¹⁷O of atom 102", "is": "the most changed O within 4 Å", "neighbours_(and_how_many_O_each_metal_has)": "Ga at 1.82 Å (4 O), Zn at 2.02 Å (5 O), In at 2.14 Å (6 O)", "from_the_defect_Å": 2.63, "in_the_perfect_film": "Ga at 1.87 Å (4 O), Zn at 2.04 Å (5 O), Ga at 2.21 Å (5 O), In at 2.31 Å (6 O)", "moved_from_there_Å": 0.35, "in_the_perfect_film_in_r²SCAN": {"C_Q_MHz": 3.43, "η": 0.97}, "C_Q_MHz": {"r²SCAN": 4.78, "LAK": 4.48, "HSE06": 4.94}, "η": {"r²SCAN": 0.81, "LAK": 0.84, "HSE06": 0.8}}, {"nucleus": "⁶⁷Zn of atom 64", "is": "the nearest metal to an H on metal", "neighbours": "O at 1.93, 2.00 and 2.02 Å; H at 1.70 Å; nearest metal Zn at 2.72 Å", "from_the_defect_Å": 1.7, "in_the_perfect_film": "O at 1.86, 1.91, 1.98 and 2.11 Å; nearest metal Zn at 2.72 Å", "moved_from_there_Å": 1.2, "in_the_perfect_film_in_r²SCAN": {"C_Q_MHz": -26.0, "η": 0.9}, "C_Q_MHz": {"r²SCAN": 18.3, "LAK": 18.6, "HSE06": 19.0}, "η": {"r²SCAN": 0.88, "LAK": 0.88, "HSE06": 0.89}}, {"nucleus": "⁷¹Ga of atom 46", "is": "a metal with a share of the trapped electrons", "neighbours": "O at 1.86 and 1.90 Å; H at 1.99 Å; nearest metal Ga at 2.48 Å", "from_the_defect_Å": 1.99, "in_the_perfect_film": "O at 1.84, 1.87, 1.92, 1.99 and 2.21 Å; nearest metal Zn at 2.94 Å", "moved_from_there_Å": 1.25, "s_electrons_gained_in_r²SCAN": 0.18, "in_the_perfect_film_in_r²SCAN": {"C_Q_MHz": -18.6, "η": 0.78}, "C_Q_MHz": {"r²SCAN": 38.8, "LAK": 39.8, "HSE06": 40.1}, "η": {"r²SCAN": 0.79, "LAK": 0.83, "HSE06": 0.8}}, {"nucleus": "⁷¹Ga of atom 45", "is": "a metal with a share of the trapped electrons", "neighbours": "O at 1.82, 1.83 and 1.91 Å; nearest metal Ga at 2.48 Å", "from_the_defect_Å": 3.33, "in_the_perfect_film": "O at 1.84, 1.85, 1.85 and 1.86 Å; nearest metal In at 2.98 Å", "moved_from_there_Å": 1.74, "s_electrons_gained_in_r²SCAN": 0.07, "in_the_perfect_film_in_r²SCAN": {"C_Q_MHz": -10.0, "η": 0.83}, "C_Q_MHz": {"r²SCAN": -15.6, "LAK": 15.3, "HSE06": -16.1}, "η": {"r²SCAN": 0.83, "LAK": 0.96, "HSE06": 0.86}}], "other_atoms_within_4_Å": {"columns": "the atom (and its neighbours), its distance from the defect in Å, C_Q in MHz in the perfect film in r²SCAN, the same here in r²SCAN, LAK and HSE06, and η here in r²SCAN", "rows": ["In 4 (5 O and 1 H, was 6 O) 2.14 -118 -249 -249 -262 0.60", "O 112 (In4) 2.69 2.43 2.12 2.02 2.19 0.49", "O 128 (InZn3, was InGaZn2) 2.88 3.04 4.18 3.89 4.31 0.60", "O 141 (In3Ga) 2.92 -2.54 -2.64 -2.55 -2.73 0.86", "O 90 (InZn3) 2.99 -1.81 -2.50 -2.36 -2.58 0.57", "O 136 (InGaZn) 3.01 3.47 4.01 3.72 4.19 0.20", "Ga 44 (4 O) 3.02 26.5 24.7 24.6 25.5 0.66", "O 135 (InGaZn2) 3.15 -3.04 -2.56 -2.44 -2.59 0.70", "O 159 (InGaZn2, was In2GaZn) 3.21 2.28 -2.56 -2.49 -2.59 0.63", "O 161 (InGaZn2, was InGaZn) 3.23 3.73 3.84 3.52 4.03 0.34", "O 147 (In4) 3.27 -1.22 -1.56 -1.43 -1.64 0.38", "O 83 (In2Ga, was In2Ga2) 3.31 -3.75 3.96 3.76 4.09 0.88", "Zn 56 (5 O) 3.48 -23.7 -11.4 -11.7 -11.7 0.24", "Zn 70 (4 O) 3.62 22.1 20.5 20.9 21.3 0.80", "O 84 (In3Ga, was In2GaZn) 3.74 3.05 4.50 4.24 4.66 0.60", "O 76 (GaZn3) 3.74 3.71 4.05 3.89 4.16 0.30", "In 19 (6 O, was 5 O) 3.82 261 258 257 271 0.49", "In 18 (6 O) 3.84 197 -253 -252 -267 0.40", "In 9 (6 O) 3.87 143 108 107 114 0.35", "O 82 (InGaZn, was In2Zn) 3.89 5.39 4.24 3.94 4.42 0.73", "Ga 42 (4 O) 3.90 -18.0 22.0 22.2 22.8 0.83"]}, "run_times": ["r²SCAN ground state, with core levels and field gradients, in VASP, 2 runs (171 atoms): 623 to 800 s each on 16 vCPUs (AMD EPYC, Intel Xeon).", "LAK ground state, with core levels and field gradients, in VASP (171 atoms): 1,365 s on 16 vCPUs (AMD EPYC).", "HSE06 ground state, with core levels and field gradients, in VASP (171 atoms): 3,694 s on 16 vCPUs (Intel Xeon)."]}